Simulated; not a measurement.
{"material": "amorphous Si₈₅Mg₁₅ oxynitride with 79% N", "family": "silicate glasses and oxynitrides", "design": {"base": "Si", "second": "Mg", "second_percent": 15, "third": null, "third_percent": 0, "fourth": null, "fourth_percent": 0, "nitrogen": 79}, "nominal_atomic_percent": {"Mg": 6.45, "N": 45.04, "O": 11.97, "Si": 36.54}, "method": "One cell of this glass, which learned potentials quenched from the melt and DFT then relaxed. One cell's values scatter about the glass's. Springs kept the hot anions from pairing. So fast a quench leaves more disorder than a real glass has, and the composition may really crystallise or unmix. VASP then calculated the cells in r²SCAN+rVV10 at one k-point, without spin. A cell counts as relaxed if no force is over 0.15 eV/Å. A learned potential proposes how the ions follow a strain or a field, and directions in which it slides are pinned. That can leave one cell's modulus a fifth too high. The moduli are Voigt's averages, an upper bound. Neighbours are counted within 1.32 times the cation's usual distance to its three nearest anions, and their means are over the cations. The mean bond length averages each kind of bond's median. The formation energy is from the elements' crystals and molecules, whose runs had their own cutoff and k-meshes, with no correction. The electrons' responses are plain r²SCAN's. The spectrum is of independent electrons on a finer mesh, with the empty bands raised by HSE06's shift. Tauc's line is fitted where α is 30,000 to 200,000 per cm, and no gap is given where it ends well below the cells' lowest transitions. The index is at 633 nm, from ε∞ in a finite field, with that spectrum's dispersion.", "check_against_measurements": {"summary": "Against measurements on dense films and bulk glasses of oxides and oxynitrides, this method's mean error, and its root-mean-square error in a change, were: density 1% low and 5% (45 cases); Young's modulus 18% low and 21% (29 cases); index 1% high and 3% (34 cases); dielectric constant κ 3% low and 37% (76 cases); Tauc gap 13% low and 23% (31 cases, and 1 with no value). Over amorphous materials of all sorts, they were 1% high and 2% for 50 bond lengths, and 1% high and 13% for 53 coordination numbers. No formation energy or thermal conductivity was compared.", "properties": {"density": {"bar": "met", "least_change_taken_as_resolved": "12%"}, "Young's modulus": {"bar": "missed, with an error in a change of 21% (23% among films), against a bar of 11% and 64% for predicting no change", "least_change_taken_as_resolved": "26%"}, "refractive index": {"bar": "missed, with an error in a change of 4.1% among films, against a bar of 3.5% and 19% for predicting no change", "least_change_taken_as_resolved": "7%"}, "dielectric constant κ": {"bar": "missed, with an error in a change of 37% (45% among films), against a bar of 15% and 90% for predicting no change", "least_change_taken_as_resolved": "45%"}, "Tauc gap": {"bar": "missed, with an error in a change of 23%, against a bar of 9% and 39% for predicting no change", "least_change_taken_as_resolved": "26%"}, "mean bond length": {"bar": "missed, with an error in a change of 2.7% among films, against a bar of 2% and 22% for predicting no change", "least_change_taken_as_resolved": "4%"}, "mean coordination number": {"bar": "missed, with an error in a change of 13% (15% among films), against a bar of 10% and 69% for predicting no change", "least_change_taken_as_resolved": "17%"}}}, "atoms_in_the_cell": {"Mg": 6, "N": 44, "O": 12, "Si": 36}, "density_g_per_cm3": 2.986, "youngs_modulus_gpa": 216.195, "mean_coordination": 4.214, "mean_bond_length_angstrom": 1.813, "formation_energy_ev_per_atom": -1.455, "static_dielectric_constant": 8.318, "refractive_index": 1.942, "tauc_gap_ev": 5.007, "bulk_modulus_gpa": 146.538, "shear_modulus_gpa": 86.195, "electronic_dielectric_constant": 3.674, "hse06_gap_between_levels_at_gamma_ev": 4.392, "failures": [], "structure_from_the_learned_potential": {"cubic_cell_side_angstrom": 10.318, "positions_angstrom": {"Mg": [[2.154, 7.445, 4.966], [1.188, 0.099, 6.777], [2.968, 1.712, 4.494], [7.206, 9.456, 4.736], [7.922, 3.372, 7.375], [4.67, 4.518, 7.521]], "N": [[2.127, 1.287, 8.067], [8.424, 5.066, 5.926], [9.198, 6.933, 2.049], [9.912, 3.969, 3.499], [6.632, 2.362, 9.559], [9.074, 1.303, 0.043], [3.872, 7.533, 3.525], [4.345, 1.12, 6.417], [7.493, 9.748, 9.122], [6.045, 3.592, 6.114], [4.839, 6.779, 7.605], [0.041, 6.774, 6.838], [4.935, 2.927, 1.394], [7.62, 2.11, 2.753], [1.663, 6.021, 3.54], [5.21, 4.935, 9.547], [1.067, 7.944, 0.756], [8.238, 9.438, 2.411], [5.546, 8.844, 5.808], [5.996, 6.242, 5.175], [4.666, 0.148, 9.342], [7.605, 7.51, 7.113], [2.499, 3.285, 3.271], [0.921, 4.372, 5.546], [2.861, 8.865, 6.674], [7.401, 4.795, 3.456], [0.683, 9.181, 3.134], [10.063, 1.283, 2.403], [9.051, 3.86, 8.937], [1.101, 2.874, 10.264], [8.698, 7.415, 4.431], [6.56, 0.519, 1.239], [6.929, 0.985, 5.496], [9.209, 7.452, 9.417], [1.466, 4.306, 8.215], [6.544, 7.293, 2.665], [0.655, 5.654, 0.071], [4.466, 5.171, 3.108], [10.172, 9.519, 8.067], [3.249, 9.461, 1.609], [3.692, 7.653, 9.577], [9.293, 10.251, 4.989], [3.948, 2.819, 8.839], [5.006, 2.226, 3.796]], "O": [[1.27, 1.03, 4.931], [3.468, 10.032, 4.363], [8.485, 3.853, 1.09], [5.607, 9.627, 3.185], [6.622, 7.173, 9.619], [5.52, 8.633, 0.792], [8.698, 1.28, 7.566], [1.641, 7.336, 8.622], [9.019, 2.661, 5.717], [2.632, 6.204, 6.616], [3.08, 6.09, 1.099], [1.251, 0.241, 0.549]], "Si": [[3.187, 7.52, 7.71], [6.58, 8.987, 1.985], [5.326, 6.554, 3.618], [3.816, 1.212, 8.135], [9.637, 4.039, 5.182], [7.938, 6.431, 3.094], [7.712, 8.014, 8.806], [2.13, 2.783, 8.835], [4.162, 9.16, 0.109], [8.245, 2.928, 10.058], [8.395, 0.803, 1.875], [6.333, 0.571, 9.825], [8.804, 6.766, 6.072], [6.864, 4.781, 5.151], [5.146, 3.348, 10.031], [5.654, 2.004, 5.478], [4.128, 3.526, 2.866], [8.441, 3.614, 2.705], [9.972, 6.936, 0.556], [0.185, 0.423, 3.901], [1.514, 9.314, 1.564], [2.072, 6.791, 0.002], [5.965, 7.395, 6.457], [5.972, 1.865, 2.315], [8.511, 1.108, 5.88], [5.175, 6.552, 9.301], [0.285, 4.263, 9.512], [1.227, 5.358, 6.875], [9.46, 8.325, 3.104], [3.086, 6.153, 2.71], [4.158, 9.72, 5.917], [9.004, 0.205, 8.77], [1.302, 4.392, 3.78], [4.04, 9.166, 3.104], [0.387, 1.573, 0.799], [0.081, 7.868, 8.229]]}}, "structure_relaxed_by_dft": {"cubic_cell_side_angstrom": 10.3, "positions_angstrom": {"Mg": [[2.155, 7.431, 4.952], [1.181, 0.097, 6.765], [2.964, 1.708, 4.488], [7.179, 9.452, 4.72], [7.899, 3.368, 7.357], [4.667, 4.523, 7.52]], "N": [[2.118, 1.288, 8.052], [8.407, 5.055, 5.921], [9.189, 6.916, 2.05], [9.889, 3.963, 3.487], [6.616, 2.356, 9.533], [9.064, 1.299, 0.042], [3.867, 7.523, 3.508], [4.319, 1.123, 6.398], [7.49, 9.733, 9.098], [6.021, 3.592, 6.118], [4.832, 6.766, 7.593], [0.043, 6.758, 6.823], [4.926, 2.902, 1.392], [7.61, 2.093, 2.76], [1.656, 6.011, 3.529], [5.184, 4.932, 9.548], [1.061, 7.939, 0.753], [8.243, 9.415, 2.391], [5.52, 8.831, 5.787], [5.994, 6.237, 5.161], [4.659, 0.139, 9.315], [7.589, 7.499, 7.097], [2.492, 3.275, 3.261], [0.922, 4.349, 5.535], [2.84, 8.851, 6.657], [7.382, 4.781, 3.451], [0.69, 9.176, 3.134], [10.049, 1.29, 2.401], [9.031, 3.863, 8.918], [1.095, 2.873, 10.248], [8.702, 7.396, 4.425], [6.565, 0.512, 1.227], [6.905, 0.978, 5.535], [9.191, 7.431, 9.397], [1.463, 4.3, 8.203], [6.542, 7.288, 2.669], [0.653, 5.648, 0.075], [4.457, 5.157, 3.104], [10.175, 9.496, 8.07], [3.247, 9.453, 1.607], [3.679, 7.65, 9.56], [9.271, 10.228, 4.978], [3.942, 2.813, 8.821], [5.006, 2.221, 3.796]], "O": [[1.264, 1.041, 4.935], [3.458, 10.024, 4.35], [8.452, 3.842, 1.087], [5.61, 9.629, 3.179], [6.608, 7.164, 9.595], [5.506, 8.61, 0.802], [8.718, 1.285, 7.556], [1.645, 7.293, 8.603], [8.965, 2.659, 5.686], [2.634, 6.188, 6.593], [3.073, 6.07, 1.087], [1.256, 0.249, 0.548]], "Si": [[3.182, 7.506, 7.685], [6.585, 8.969, 1.978], [5.317, 6.543, 3.606], [3.804, 1.205, 8.117], [9.617, 4.03, 5.173], [7.933, 6.415, 3.096], [7.702, 8.001, 8.784], [2.126, 2.782, 8.821], [4.155, 9.146, 0.111], [8.225, 2.924, 10.032], [8.383, 0.798, 1.857], [6.322, 0.566, 9.796], [8.787, 6.756, 6.059], [6.844, 4.769, 5.142], [5.138, 3.34, 10.015], [5.636, 2.0, 5.487], [4.122, 3.511, 2.856], [8.418, 3.598, 2.703], [9.951, 6.924, 0.557], [0.182, 0.433, 3.9], [1.516, 9.303, 1.565], [2.062, 6.782, 0.005], [5.953, 7.388, 6.44], [5.967, 1.845, 2.317], [8.494, 1.098, 5.879], [5.159, 6.548, 9.296], [0.28, 4.262, 9.5], [1.226, 5.344, 6.858], [9.459, 8.31, 3.103], [3.079, 6.135, 2.702], [4.134, 9.709, 5.903], [9.005, 0.203, 8.76], [1.293, 4.382, 3.768], [4.042, 9.157, 3.094], [0.389, 1.576, 0.806], [0.087, 7.844, 8.215]]}}, "run_times": ["melt and quench on the learned potential PET-MAD-S 1.6 (with VASP's single points, to correct its pressure), 6 runs (98 to 102 atoms): 6,856 to 10,928 s each on 4 vCPUs (AMD EPYC).", "r²SCAN+rVV10 relaxation in VASP, 6 runs (98 to 102 atoms): 195 to 355 s each on 16 vCPUs (AMD EPYC, Intel Xeon).", "r²SCAN response to a field in VASP, 4 runs (98 to 102 atoms): 616 to 1,294 s each on 16 vCPUs (AMD EPYC).", "r²SCAN+rVV10 force constants in VASP, 4 runs (98 to 102 atoms): 480 to 744 s each on 16 vCPUs (AMD EPYC).", "r²SCAN+rVV10 elastic constants in VASP, 6 runs (98 to 102 atoms): 547 to 704 s each on 16 vCPUs (AMD EPYC, Intel Xeon).", "HSE06 levels in VASP, 4 runs (98 to 102 atoms): 75 to 144 s each on 16 vCPUs (AMD EPYC, Intel Xeon).", "r²SCAN optical spectrum in VASP, 4 runs (98 to 102 atoms): 301 to 722 s each on 16 vCPUs (AMD EPYC, Intel Xeon)."]}